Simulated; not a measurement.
{"formula": "LaCu3S3", "space_group": "R-3", "property": "electric field gradients and quadrupole couplings", "method": {"name": "r²SCAN", "program": "dft", "known_error": "In our tests on 74 crystals, 83 quadrupole couplings of various elements lay typically 10% from the measured ones, and within 25% four times in five, though small ones can be far off."}, "notes": ["The gradients are for atoms at rest. Vzz is the tensor's principal value of largest size. A coupling is the size of eQVzz/h, for the isotope's tabulated quadrupole moment Q (Stone, IAEA, INDC(NDS)-0833, 2021).", "The remaining notes are on the crystal's structure and ground state.", "r²SCAN puts Cu's and Ag's filled d levels too high, so such a compound's gap is typically 0.6 to 1.1 eV too narrow, and can close."], "structure": {"cell": {"a": 6.753, "c": 20.017}, "sites": [["La", "6c", 0, 0, 0.1665], ["Cu", "18f", -0.0002, 0.3397, 0.6244], ["S", "18f", 0.0004, 0.3307, 0.4106]], "relaxed_in": "r²SCAN", "starting_structure": "a calculated one, made by putting other elements into a structure from the Materials Project or the Crystallography Open Database and relaxing it with the learned potential PET-OMat"}, "values": {"sites": {"La": {"Vzz_1e21_V_per_m2": -3.84, "asymmetry": 0.0, "isotope": "139La", "quadrupole_coupling_size_MHz": 19.1, "highest_NQR_line_MHz": 4.1}, "Cu": {"Vzz_1e21_V_per_m2": 1.83, "asymmetry": 0.12, "Vzz_axis": "towards a neighbouring S", "isotope": "63Cu", "quadrupole_coupling_size_MHz": 9.72, "highest_NQR_line_MHz": 4.87}, "S": {"Vzz_1e21_V_per_m2": 1.18, "asymmetry": 0.65, "isotope": "33S", "quadrupole_coupling_size_MHz": 1.99, "highest_NQR_line_MHz": 1.06}}}, "ground_state": {"method": "r²SCAN", "program": "dft", "energy_above_hull_meV_per_atom": 38, "magnetic_order": "none"}, "notes_on_the_results": {"notes": ["Among the atoms of Cu, Vzz lies along 3 different directions.", "By Löwdin's projections, Cu's d orbitals hold 9.79 electrons, and dxy + dx²−y² − (dxz + dyz)/2 − dz² is +0.03, with z along the axis of Vzz. These counts move charge from anions to cations, so they compare only between sites with like neighbours, and to about 0.03 electron. A positive imbalance makes Vzz more positive, but uneven p orbitals, which aren't counted, often outweigh it."]}, "run_times": {"this_property": ["r²SCAN single point with electric field gradients (14 atoms, 196 k-points): 25 s on 4 vCPUs (AMD EPYC).", "r²SCAN single point (14 atoms, 196 k-points): 28 s on 4 vCPUs (AMD EPYC).", "Together these used 3.5 vCPU-minutes."]}}